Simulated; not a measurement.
{"formula": "TiAl3", "space_group": "I4/mmm", "property": "dilute substitutional solute", "of": {"solute": "Pt"}, "method": {"name": "r²SCAN supercell, relaxed in a fixed cell and corrected for its strain", "program": "dft", "known_error": "In pure non-magnetic metals, plain r²SCAN missed 22 measured heats of solution by 0.13 eV on average and up to 0.5, 32 changes of volume by 0.6 Å³ and up to 3.8, with transition metals' the worst, and 18 bindings with a vacancy by 0.07 eV and up to 0.2, and all three heats at saturation were 0.3 to 0.7 eV too high; no compound was checked."}, "notes": ["One atom of Pt took the place of one of Ti or Al in a supercell of 64 atoms that repeats every 10.8 Å, and the atoms were relaxed in the fixed cell. Each of three unlike sites was calculated.", "No site between the atoms was calculated. Each relaxation kept its starting symmetry, so a lower form with less would have been missed. Zero-point motion and the entropy of vibrations are left out.", "An element's sites are numbered in the order in which the structure lists them."], "caution": "The crystal's structure or ground state is in some doubt; see the notes after the results.", "structure": {"cell": {"a": 3.824, "c": 8.562}, "sites": [["Ti", "2a", 0, 0, 0], ["Al", "2b", 0, 0, 0.5], ["Al", "4d", 0, 0.5, 0.25]], "relaxed_in": "r²SCAN", "starting_structure": "a calculated one from the Materials Project"}, "values": {"replaces": "Ti", "heat_of_solution_from_its_element_eV": -1.61, "chemical_potential_of_the_replaced_atom_for_that_heat_from_its_element_eV": -1.72, "replaces_at_saturation": "Al", "site_at_saturation": ["Al", "4d", 0, 0.5, 0.25], "heat_of_solution_at_saturation_eV": 1.11, "change_of_volume_Å3_per_solute_atom": -2.8, "strongest_binding_with_a_neighbouring_vacancy_that_is_not_rare_at_that_chemical_potential_eV": 0.12, "that_vacancy_is_of": "Ti"}, "ground_state": {"method": "r²SCAN", "program": "dft", "energy_above_hull_meV_per_atom": 9, "magnetic_order": "none"}, "notes_on_the_results": {"notes": ["Its heat of solution on Ti is −1.61 eV, counted from fcc Pt (space group Fm-3m), so dissolving it gives off heat. That is for the growth of the host that favours the solute most, with a chemical potential, counted from the element at 0 K, of −1.72 eV for Ti, in equilibrium with elemental Al. It would be −1.16 eV on Al2 and −0.21 eV on Al1, in the growth that favours each. So those differences aren't site preferences. In a growth in which the host is poorest in Ti, the Pt prefers the site of Ti to that of Al2 by 0.75 eV. In a growth in which the host is poorest in Al, the Pt prefers the site of Al2 to that of Ti by 0.49 eV. At saturation the heat on Al2 is 1.11 eV, with chemical potentials, counted from the elements at 0 K, of −2.27 eV for Pt and −0.31 eV for Al, in equilibrium with solid PtAl₂ from the Materials Project and solid TiAl₂ from the Materials Project. The higher that is, the less dissolves.", "Relaxing moves the nearest atoms: 12 Al by 0.01 Å outwards on average. By the cell's stress and the host's bulk modulus, each atom of Pt would shrink the crystal by 2.8 Å³, or 18% of a mean atom's volume. The Pt has next to no moment.", "Its binding energy with a vacancy of Ti at 3.82 Å is 0.12 eV, so they attract. There the Pt, which is on Ti, moves 0.30 Å towards the empty site. With other neighbours it is 0.91 eV for Al1 at 2.70 Å and 0.65 eV for Al2 at 2.87 Å. Each is counted from the solute and the vacancy in cells of their own, with every cell corrected for its strain. A lone vacancy takes 0.90 eV on Ti, 2.56 eV on Al1 and 2.82 eV on Al2, in the growth for which the heat of solution is given. A kind that takes over 0.3 eV more than the cheapest is rare, and its binding doesn't count.", "The remaining notes are on the crystal's structure and ground state.", "The crystal lies 9 meV per atom above another structure of this formula, in space group I4/mmm too but with its atoms arranged differently."]}, "run_times": {"this_property": ["Choice of a supercell: 3 s on 16 vCPUs (AMD EPYC).", "r²SCAN single point, 8 runs: from 6 s (4 atoms, 2,304 k-points) to 3.2 min (63 atoms, 144 k-points) on 4 vCPUs, summing to 9.9 min.", "r²SCAN single point, 16 runs: from 22 s (64 atoms, 16 k-points, spin-polarised) to 98 s (63 atoms, 144 k-points) on 16 vCPUs, summing to 14 min.", "r²SCAN relaxation in a fixed cell, 16 runs (16 k-points): from 14 s (64 atoms, 4 steps) to 40 s (63 atoms, 6 steps) on 16 vCPUs, summing to 6.1 min.", "r²SCAN relaxation in a fixed cell, 3 runs (16 k-points): from 59 s (64 atoms, 4 steps) to 1.7 min (63 atoms, spin-polarised, 2 steps) on 4 vCPUs (Intel Xeon), summing to 3.8 min.", "Together these used 6.2 vCPU-hours.", "Its runs, timed or not, include those on the perfect crystal, but not any shared ones behind its elements' energies and its competing phases."]}}